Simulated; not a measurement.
{"formula": "Sr2ScGaO5", "space_group": "Ima2", "property": "point defect", "of": {"defect": "Eu on Sr's site"}, "method": {"name": "HSE06 supercell at one k-point, with the atoms held where r²SCAN left them after a search in PBEsol, and corrected for its size", "program": "VASP 6.6.1, with our DFT code for the band gap and the permittivities, and pydefect 0.10.1 for the correction", "known_error": "Levels of a 4f shell weren't checked against measurement, but in r²SCAN Eu's lay 1.1 and 2.9 eV nearer the valence band, in two crystals, than an empirical model of spectra puts them."}, "notes": ["Charges from +3 to −1 were calculated, in a supercell of 90 atoms whose images lie 11.8 Å apart. There, at one mean-value k-point, away from Γ, VASP relaxed 17 defect structures with PBEsol, and then, with r²SCAN, the best at each charge that the defect held. A relaxation stops, often at its first step in the second functional, once it is predicted to gain under 4 meV more in the first or 8 meV in the second, and that gain is counted. One that runs out of steps may have up to 50 meV left. The size correction (after Kumagai and Oba) uses a static permittivity of 12 to 21 by axis.", "Where Eu has a partly filled d or f shell, its levels are less sure, since its structures and spins come from semilocal functionals, and a hybrid too can misplace such a shell. Spin–orbit coupling is left out, though it is strong in the f shell of Eu.", "Each charge's spin was set by Hund's rule. Only the nearest neighbours are listed, so longer bonds may be left out.", "The remaining notes are on the crystal's structure and ground state.", "The gap in r²SCAN is typically 20 to 30% too narrow, by our tests."], "caution": "Some of these results are doubtful; see the notes after them.", "values": {"host_band_gap_eV": 4.5, "stable_charges": [1, 0], "transition_levels": [{"charges": "+1/0", "above_valence_band_eV": 2.6, "below_conduction_band_eV": 1.9}]}, "structure": {"cell": {"a": 15.112, "b": 5.925, "c": 5.697}, "sites": [["Sr", "8c", 0.1116, 0.0205, 0], ["Sc", "4a", 0, 0, 0.4937], ["Ga", "4b", 0.25, 0.5722, 0.0238], ["O", "4b", 0.25, 0.6592, 0.3447], ["O", "8c", 0.012, 0.7465, 0.2459], ["O", "8c", 0.1441, 0.0663, 0.4721]], "relaxed_in": "r²SCAN", "starting_structure": "a calculated one from the Materials Project"}, "ground_state": {"method": "r²SCAN", "program": "our DFT code", "energy_above_hull_meV_per_atom": 0, "magnetic_order": "none"}, "notes_on_the_results": {"notes": ["VASP then ran HSE06 on three of the defect's structures and on the perfect cell, with the atoms held. Those are the states that were stable in r²SCAN or might become so, with any other spin that lay lowest in PBEsol but that neither of the two could hold, and the hybrid hasn't tested any other charge. The valence-band top is the perfect cell's highest level, moved by r²SCAN's step from its k-point to the true top, and the gap of 4.5 eV is HSE06's by our DFT code.", "As the Fermi level rises through the gap, the defect's charge goes from +1 to 0. (+1/0) lies 2.60 eV above the valence-band top and 1.90 eV below the conduction-band bottom. No negative state was found to be stable in the gap.", "Counting from the valence-band top, the study from r²SCAN's energies, in the same gap, has (+1/0) at 2.54 eV.", "At a charge of +1, with six unpaired electrons and 98% of the atoms' spin on one Eu, it has 7 O at 2.38 to 2.60 Å, where Sr had 7 O at 2.50 to 2.75 Å. At a charge of 0, with seven unpaired electrons and 99% of the atoms' spin on one Eu, it has 7 O at 2.48 to 2.71 Å, where Sr had 7 O at 2.50 to 2.75 Å.", "In HSE06 some of the charge is in a band at a charge of −1, so that state is left out.", "HSE06 often makes so wide a gap too narrow, by a few tenths of an eV or, in the widest, by over 2 eV, so levels may lie further from one edge or both than is given, and one just inside the true gap may be missed."]}, "run_times": {"this_property": ["Our DFT code, r²SCAN single point (18 atoms, 32 k-points): 11 s on 4 vCPUs (AMD EPYC).", "Our DFT code, HSE06 single point (18 atoms, 32 k-points): 54 s on 16 vCPUs (AMD EPYC).", "Our DFT code, r²SCAN single point with band energies (18 atoms, 75 k-points, bands at 4 k-points): 16 s on 4 vCPUs (AMD EPYC).", "Our DFT code, r²SCAN DFPT Γ-point phonons, permittivity and Born charges with their ground state (18 atoms, 32 k-points, further k-points of its own for the field's response): 6.7 min on 4 vCPUs (AMD EPYC 7R43).", "pydefect, finite-size charge corrections, 20 runs: 2 to 3 s each on 4 vCPUs, summing to 46 s.", "Its runs, timed or not, include those on the perfect crystal, and the semilocal search for the defect's structures."]}}